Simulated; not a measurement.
{"formula": "LiSrBO3", "space_group": "P2_1/c", "property": "a U for most anions' p and metals' d shells, and the gap", "method": {"name": "ACBN0, starting from the crystal as relaxed in r²SCAN", "program": "Octopus 16.4; Quantum ESPRESSO 7.5", "run_in": "PBEsol+U by ACBN0", "as_run": ["Octopus calculated a U, less its J, for each shell below, from its own orbitals and occupations by ACBN0, self-consistently in PBEsol, without spin or spin–orbit coupling and with no atom moved."], "by_quantity": ["band gap: PBEsol with ACBN0's U's"], "in_general": "ACBN0 gives most anions' p shells and most metals' filled or filling d shells a U, from their Hartree–Fock energy, self-consistently in PBEsol without spin–orbit coupling. Its orbitals aren't orthogonalised, which can change gaps by 1 eV. A magnet starts from its ground state's order, and its orbitals' states aren't searched. On 67 crystals, four magnetic, our tests missed measured gaps by 0.5 eV on average, and by up to 2.4. Octopus calculates the U's and the bands, and Quantum ESPRESSO checks the gap with the same U's. Our own scripts read the gaps from them."}, "notes": ["Octopus calculated a U, less its J, for each shell below, from its own orbitals and occupations by ACBN0, self-consistently in PBEsol, without spin or spin–orbit coupling and with no atom moved.", "The band edges were sought on the k-mesh, and at the ground state's own edges and nearest valleys."], "values": {"band_gap_by_ACBN0_in_eV": 7.09, "mean_U_of_the_most_electronegative_anion's_p_shell_by_ACBN0_in_eV": 8.0}, "structure": {"cell": {"a": 6.478, "b": 6.699, "c": 7.682, "beta": 122.64}, "sites": [["Li", "4e", 0.0915, 0.0918, 0.1937], ["Sr", "4e", 0.3347, 0.6238, 0.135], ["B", "4e", 0.2359, 0.135, 0.9256], ["O", "4e", 0.0582, 0.1123, 0.7168], ["O", "4e", 0.2574, 0.5098, 0.5621], ["O", "4e", 0.3851, 0.1997, 0.4924]], "relaxed_in": "r²SCAN", "starting_structure": "a measured one from the Crystallography Open Database"}, "notes_on_the_results": {"notes": ["Hubbard U: O1 2p 8.06, O2 2p 7.99 and O3 2p 7.90 eV. No other shell gets one. A state counts towards a U by its share on that shell, so the U is smaller, often by half, where the shell's band mixes with another.", "Band gap: those U's give 7.09 eV (Quantum ESPRESSO, which checks it, gives 7.13 eV). It is indirect, and the least direct one is 7.39 eV. In plain PBEsol, on the same structure, the gap is 4.42 eV."]}, "run_times": {"this_calculation": ["Octopus, PBEsol ACBN0 self-consistent DFT+U ground state with a second run without U (24 atoms, 16 k-points, 38×40×42 real-space grid): 15 min on 16 vCPUs (AMD EPYC)."]}}